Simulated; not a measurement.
{"formula": "YCoSi", "space_group": "Pnma", "property": "plasma frequency and Fermi velocity", "method": {"name": "r²SCAN", "program": "The DFT code and BoltzTraP2 26.3.1", "known_error": "In our tests on 28 metals, its plasma frequencies missed the measured ones by 13% in the median and were mostly too high, most of all in the magnets Fe and FeSn, at 1.7 and 2.6 times the measured."}, "notes": ["BoltzTraP2 interpolated the bands from 766 irreducible k-points. The sums over the Fermi surface are at 300 K, without spin–orbit coupling. The plasma frequency is Drude's, unscreened. All electrons are taken to have one mean free path λ, which isn't calculated. Correlations that make electrons heavier are left out.", "These are the figures of the magnetic order that is given, and can change much with that order.", "The remaining notes are on the crystal's structure and ground state.", "r²SCAN puts the magnetic metals Cr, Fe and Co too low in energy beside many of their compounds, so one that has been made can seem unstable, most of all where that element is among its competing phases.", "r²SCAN can give a metal moments that are too large, or that the real one lacks, and can choose the wrong order."], "caution": "The crystal's structure or ground state is in some doubt; see the notes after the results.", "values": {"plasma_frequency_eV": 2.17, "rms_fermi_velocity_1e5_m_per_s": 2.09, "resistivity_times_mean_free_path_1e-16_ohm_m2": 23.4, "lowest_plasma_frequency_eV": 1.8, "highest_plasma_frequency_eV": 2.61, "resistivity_times_mean_free_path_along_best_axis_1e-16_ohm_m2": 16.6, "resistivity_times_mean_free_path_along_worst_axis_1e-16_ohm_m2": 32.3}, "structure": {"cell": {"a": 6.907, "b": 4.207, "c": 6.933}, "sites": [["Y", "4c", 0.0192, 0.25, 0.193], ["Co", "4c", 0.3473, 0.25, 0.9311], ["Si", "4c", 0.194, 0.25, 0.603]], "relaxed_in": "r²SCAN", "starting_structure": "a calculated one from the Materials Project"}, "ground_state": {"method": "r²SCAN", "program": "dft", "energy_above_hull_meV_per_atom": 51, "magnetic_order": "antiferromagnetic"}, "notes_on_the_results": {"notes": ["The plasma frequency is 2.61 eV along b, 2.00 along c and 1.80 along a, with a root mean square of 2.17. On their own k-mesh, these sums have 0.69 states per eV and atom at the Fermi level.", "The resistivity times λ is 16.6 × 10⁻¹⁶ Ω m² along b, 27.0 along c and 32.3 along a, with a harmonic mean of 23.4.", "The remaining notes are on the crystal's structure and ground state.", "The crystal lies 51 meV per atom above another structure of this formula, one built by analogy with a form of TbCoSi, in space group P4/nmm."]}, "run_times": {"this_property": ["r²SCAN single point with band energies, 6 runs (12 atoms, 432 k-points, spin-polarised): from 29 s (bands at 104 k-points) to 45 s (bands at 383 k-points) on 16 vCPUs (AMD EPYC), summing to 4.0 min.", "BoltzTraP2, band interpolation and Boltzmann transport, 3 runs (12 atoms, 12 bands): from 4 s (104 irreducible k-points) to 6 s (766 irreducible k-points) on 4 vCPUs (Intel Xeon), summing to 14 s.", "Together these used 64 vCPU-minutes."]}}